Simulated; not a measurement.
{"formula": "Fr2EuAgBr6", "space_group": "Fm-3m", "property": "electric field gradients and quadrupole couplings", "method": {"name": "r²SCAN+rVV10", "program": "dft", "known_error": "In our tests on 74 crystals, none a known magnet or with a U, 83 quadrupole couplings lay typically 10% from the measured ones, but small ones can be far off, and in four salts with nearly degenerate d orbitals Fe's Mössbauer splittings were mostly 1.6 to 3 times too large."}, "notes": ["The gradients are for atoms at rest. Vzz is the tensor's principal value of largest size. A coupling is the size of eQVzz/h, for the isotope's tabulated quadrupole moment Q (Stone, IAEA, INDC(NDS)-0833, 2021).", "Spin–orbit coupling is left out, which can move the gradients at and beside Eu. In our tests it moved some heavy elements' by next to nothing, and Bi's in Bi₂Se₃ by over half.", "We haven't compared a gradient at Fr with measurement, so the known error doesn't cover it.", "The gradients are those of the magnetic state, whose order, uneven filling of the orbitals or slight distortion can give a site a gradient or an asymmetry that the structure's symmetry forbids. Where it makes a site's atoms differ, the largest is given. An NQR line leaves out the hyperfine field of that order, which would split it.", "The remaining notes are on the crystal's structure and ground state.", "Nearly all the compounds of Fr from which the hull is built are copies of like elements' compounds, so a missing competing phase is likelier than usual.", "r²SCAN can make the volume of a compound of divalent Eu 5% too small. It also binds trivalent Eu too weakly, by about 0.6 eV for each Eu atom beyond its usual error, in our test against measurement."], "caution": "Some of these results are doubtful; see the notes after them.", "structure": {"cell": {"a": 11.256}, "sites": [["Fr", "8c", 0.25, 0.25, 0.25], ["Ag", "4a", 0, 0, 0], ["Eu", "4b", 0.5, 0.5, 0.5], ["Br", "24e", 0.2469, 0, 0]], "relaxed_in": "r²SCAN+rVV10", "starting_structure": "a guess, made by putting other elements into another crystal's structure, with its cell estimated from like compounds, by learned potentials and a fit to DFT's volumes"}, "values": {"sites": {"Fr": {"Vzz_1e21_V_per_m2": -0.37, "asymmetry": 0.0}, "Ag": {"Vzz_1e21_V_per_m2": -0.3, "asymmetry": 0.0}, "Eu": {"Vzz_1e21_V_per_m2": null}, "Br": {"Vzz_1e21_V_per_m2": 15.7, "asymmetry": 0.05, "Vzz_axis": "along ⟨100⟩ (along its bonds to Ag and Eu)", "isotope": "79Br", "quadrupole_coupling_size_MHz": 117, "highest_NQR_line_MHz": 58.7}}}, "ground_state": {"method": "r²SCAN+rVV10", "program": "dft", "energy_above_hull_meV_per_atom": 0, "magnetic_order": "ferromagnetic"}, "notes_on_the_results": {"notes": ["In 10²¹ V/m², Vzz comes out as +0.23 (asymmetry 0.00) at Eu. That isn't given as a value, since the f shell isn't half full, and this calculation can't be relied on for which of its orbitals are filled.", "Among the atoms of Br, Vzz lies along 3 different directions.", "By Löwdin's projections, Br's p orbital along the axis of Vzz holds 1.74 electrons, and the two across it 1.89 each on average. These counts move charge from anions to cations, so they compare only between sites with like neighbours, and to about 0.03 electron. In our tests an imbalance of under 0.2 electron followed the gradient poorly.", "At Fr and Ag, a coarser mesh of k-points may change the gradient by up to a quarter, or by 0.04 × 10²¹ V/m² where it is small.", "The remaining notes are on the crystal's structure and ground state.", "Its Eu has a moment of about 6 μB, which marks it as trivalent, or nearly so. The real trivalent ion has no moment in its ground state, since its orbital moment, which is left out here, cancels its spin. r²SCAN+rVV10 also puts its one empty majority-spin 4f level at or just above the Fermi level, which closes any real gap or makes it far too narrow.", "A distortion to a lower symmetry strains the crystal by up to 0.6% and shifts atoms by up to 0.02 Å, which is averaged out in the structure that is given.", "r²SCAN puts europium's filled 4f states too high, which often closes a gap, and then makes its magnetic order unreliable. In that functional the crystal's electrons nearly fill whole bands, so the real one may well be a semiconductor.", "r²SCAN+rVV10 can choose the wrong magnetic order in a metal."]}, "run_times": {"this_property": ["r²SCAN+rVV10 single point with electric field gradients, 2 runs (10 atoms, spin-polarised): 53 s (11×11×11 k-mesh) and 77 s (8×8×8 k-mesh) on 16 vCPUs.", "r²SCAN+rVV10 single point (10 atoms, 7×7×7 k-mesh, spin-polarised): 72 s on 16 vCPUs (AMD EPYC).", "Together these used 54 vCPU-minutes."]}}